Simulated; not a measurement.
{"formula": "HfRh", "space_group": "Pnma", "property": "relaxed structure and formation energy", "method": {"name": "r²SCAN", "program": "dft", "known_error": "On alloys and other crystals with few anions or none in our tests, it missed measured formation enthalpies by 0.05 eV per atom and volumes by 1.5% on average. Its competing phases and elements may have used any of our builds. Put on one zero, their energies agreed within 0.13 meV per atom in nine of ten, but about one magnetic run in fifty ended in another state."}, "notes": ["A learned potential took the relaxation's first steps, and DFT finished it. No distortion of lower symmetry was looked for, except any that an order of spins or orbitals brings, so the crystal may be unstable against one.", "The values with spin–orbit coupling rest on a further run, with no atom moved. All the others leave it out.", "The hull is built from a list of measured and predicted phases of these elements, in the same method. Most of those were relaxed by a learned potential and then loosely by DFT, which in a few left the potential's cell as it was.", "In our tests the cohesive energies of 22 transition metals missed by 0.4 eV per atom on average, and a compound carries its elements' errors in proportion.", "The states at the Fermi level are averaged over about 0.1 eV.", "The formation energy is relative to hcp Hf and fcc Rh."], "structure": {"cell": {"a": 6.055, "b": 4.461, "c": 5.225}, "sites": [["Hf", "4c", 0.1767, 0.25, 0.1427], ["Rh", "4c", 0.0463, 0.25, 0.6703]], "relaxed_in": "r²SCAN", "before_relaxation": {"source": "a calculated one from the Alexandria database", "space_group": "Pnma", "cell": {"a": 6.062, "b": 4.489, "c": 5.261}, "sites": [["Hf", "4c", 0.1756, 0.25, 0.1422], ["Rh", "4c", 0.0475, 0.25, 0.6695]]}}, "values": {"formation_energy_eV_per_atom": -0.917, "energy_above_hull_meV_per_atom": 29, "cohesive_energy_eV_per_atom": 6.82, "band_gap_eV": 0.0, "states_at_fermi_level_per_eV_per_atom": 0.37, "unenhanced_sommerfeld_coefficient_mJ_per_K2_per_mol_of_atoms": 0.88, "density_g_per_cm3": 13.24, "volume_Å3_per_atom": 17.64, "magnetic_order": "none", "formation_energy_with_spin_orbit_eV_per_atom": -0.921, "band_gap_with_spin_orbit_eV": 0.0, "states_at_fermi_level_with_spin_orbit_per_eV_per_atom": 0.38, "dimensions_of_bonding": 3, "is_polar": false, "nearest_neighbours_Å": {"Hf–Rh": 2.59}, "neighbours": {"Hf": "7 Rh at 2.59 to 2.87 Å and 8 Hf (2 at 3.23, 2 at 3.43 and 4 at 3.55 Å)", "Rh": "7 Hf at 2.59 to 2.87 Å and 4 Rh (2 at 2.91 and 2 at 3.14 Å)"}, "lowest_mixture_of_other_formulas": [{"formula": "Hf3Rh4", "space_group": "R-3", "share_of_atoms": 0.636, "formation_energy_eV_per_atom": -0.936, "structure_is_from": "Alexandria"}, {"formula": "Hf5Rh3", "space_group": "P4/mmm", "share_of_atoms": 0.364, "formation_energy_eV_per_atom": -0.712, "structure_is_from": "Alexandria"}], "energy_above_that_mixture_meV_per_atom": -62}, "measured": ["Measured on HfRh (phase not stated): Sommerfeld coefficient 1.25 mJ/(K²·mol of atoms) (annealed 2 h at 1300 C, low-temperature specific heat).", "Measured on HfRh (phase not stated): Sommerfeld coefficient 1.25 mJ/(K²·mol of atoms) (annealed 2 h at 1300 °C, low-temperature specific heat).", "Measured on HfRh (phase not stated): band gap 0 eV (a metal, no gap).", "Measured on HfRh (Pm-3m): formation enthalpy -192 kJ/mol (give or take 0.023).", "Measured on HfRh (phase not stated): formation enthalpy -191.6 kJ/mol (standard enthalpy, calorimetry at 1400 K, high-temperature mixing calorimetry).", "Measured on HfRh (Pm-3m): volume 16.80 Å³/atom (diffraction)."], "notes_on_the_results": {"notes": ["The crystal lies 29 meV per atom above another structure of this formula, one built by analogy with a form of ZrRh, in space group Cmcm. That structure has a formation energy of −0.946 eV per atom and 17.6 Å³ per atom, and is listed with 8 atoms in its primitive cell. On its own mesh of k-points, that structure's gap is zero in r²SCAN.", "The relaxed crystal is itself among the listed phases, one built by analogy with a form of ZrRh.", "No lower state came from starting with parallel spins."]}, "run_times": {"relaxation_and_ground_state": ["The learned potential PET-MAD, first guess at the structure, which DFT may not use (8 atoms): 12 s on 4 vCPUs (Intel Xeon).", "r²SCAN single point, 5 runs (8 atoms): from 15 s (72 k-points, spin-polarised) to 40 s (600 k-points) on 4 vCPUs (Intel Xeon), summing to 2.1 min.", "r²SCAN relaxation, 2 runs (8 atoms): 18 s (280 k-points, 7 steps) and 23 s (600 k-points, 5 steps) on 16 vCPUs (Intel Xeon).", "r²SCAN single point with band energies (8 atoms, 336 k-points, bands at 270 k-points): 15 s on 16 vCPUs (Intel Xeon).", "r²SCAN single point with density of states (8 atoms, 180 k-points, 1,440-point k-mesh for the density of states): 21 s on 16 vCPUs (Intel Xeon).", "r²SCAN+SOC single point with density of states (8 atoms, 180 k-points, 1,440-point k-mesh for the density of states): 72 s on 16 vCPUs (Intel Xeon).", "Together these used 49 vCPU-minutes."]}}